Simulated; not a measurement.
{"formula": "RbUO3Cl", "space_group": "P2_1/m", "property": "spin–orbit splittings at the band edges", "method": {"name": "r²SCAN with spin–orbit coupling", "program": "dft", "known_error": "In our tests on 11 semiconductors with no atom heavier than tellurium, r²SCAN's split-off energies were typically 5% under the measured ones (in Carrier and Wei, arXiv:cond-mat/0403409), while its gaps are usually too narrow, and its spin splittings have had only one test against measurement (Sakano et al., arXiv:1205.3005)."}, "notes": ["The bands, and so the gap, were made self-consistent with spin–orbit coupling, with no atom moved.", "The crystal has an inversion, which with time reversal keeps every level twofold, so no band's spins are split.", "Coordinates of k are in the reciprocal axes of the conventional cell.", "The remaining notes are on the crystal's structure and ground state.", "Where empty 5f levels set the gap, that in r²SCAN can be far narrower than a hybrid functional's, and we haven't tested it against measurement.", "With spin–orbit coupling a gap in r²SCAN is usually too narrow, so it needn't be nearer the real one than the gap without."], "structure": {"cell": {"a": 7.4, "b": 4.121, "c": 8.642, "beta": 104.7}, "sites": [["Rb", "2e", 0.1429, 0.25, 0.249], ["U", "2e", 0.3813, 0.25, 0.8252], ["O", "2e", 0.1594, 0.25, 0.8821], ["O", "2e", 0.5517, 0.25, 0.0845], ["O", "2e", 0.5918, 0.25, 0.7542], ["Cl", "2e", 0.78, 0.25, 0.4196]], "relaxed_in": "r²SCAN", "starting_structure": "a measured one from the Crystallography Open Database"}, "values": {"r²SCAN_gap_without_the_coupling_eV": 2.1, "r²SCAN_gap_with_the_coupling_eV": 1.66, "valence_top_at": "Γ", "conduction_bottom_at": "zone-boundary point k = (0.5, 0, 0)", "valence_spin_splitting_meV": 0, "valence_spin_splitting_coefficient_α_eV_Å": 0, "conduction_spin_splitting_meV": 0, "conduction_spin_splitting_coefficient_α_eV_Å": 0}, "ground_state": {"method": "r²SCAN", "program": "dft", "energy_above_hull_meV_per_atom": 0, "magnetic_order": "none"}, "notes_on_the_results": {"notes": ["Without the coupling, neither edge is a threefold level that lies clear of the other bands, so no split-off energy is given."]}, "run_times": {"this_property": ["r²SCAN+SOC single point with band energies (12 atoms, 36 k-points, with a search for the band edges over many further k-points): 2.5 min on 16 vCPUs (AMD EPYC)."]}}